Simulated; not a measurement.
{"formula": "PbPdBr5", "space_group": "C2/c", "property": "electric field gradients and quadrupole couplings", "method": {"name": "r²SCAN+rVV10", "program": "dft", "known_error": "In our tests on 74 crystals, none a known magnet or with a U, 83 quadrupole couplings lay typically 10% from the measured ones, but small ones can be far off, and in four salts with nearly degenerate d orbitals Fe's Mössbauer splittings were mostly 1.6 to 3 times too large."}, "notes": ["The gradients are for atoms at rest. Vzz is the tensor's principal value of largest size. A coupling is the size of eQVzz/h, for the isotope's tabulated quadrupole moment Q (Stone, IAEA, INDC(NDS)-0833, 2021). A site's number counts its element's sites in the structure's order.", "Spin–orbit coupling is left out, which can move the gradients at and beside Pb. In our tests it moved some heavy elements' by next to nothing, and Bi's in Bi₂Se₃ by over half.", "We haven't compared a gradient at Pb with measurement, so the known error doesn't cover it.", "The gradients are those of the magnetic state, whose order, uneven filling of the orbitals or slight distortion can give a site a gradient or an asymmetry that the structure's symmetry forbids. Where it makes a site's atoms differ, the largest is given. An NQR line leaves out the hyperfine field of that order, which would split it.", "The remaining notes are on the crystal's structure and ground state.", "The ground state leaves out spin–orbit coupling, which may narrow or close its gap.", "Without spin–orbit coupling, the gap in r²SCAN+rVV10 of a compound of Pb, Bi or Po can be far wider than the real one, as it is in PbTe and Bi₂Te₃.", "r²SCAN+rVV10 can choose the wrong magnetic order, or give one to a crystal that really has none."], "caution": "The crystal's structure or ground state is in some doubt; see the notes after the results.", "values": {"sites": {"Pb": {"Vzz_1e21_V_per_m2": 19.6, "asymmetry": 0.52}, "Pd": {"Vzz_1e21_V_per_m2": null}, "Br1": {"Vzz_1e21_V_per_m2": 51.1, "asymmetry": 0.4, "Vzz_axis": "towards a neighbouring Pd", "isotope": "79Br", "quadrupole_coupling_size_MHz": 381, "highest_NQR_line_MHz": 196}, "Br2": {"Vzz_1e21_V_per_m2": 43.4, "asymmetry": 0.36, "Vzz_axis": "towards a neighbouring Pd", "isotope": "79Br", "quadrupole_coupling_size_MHz": 324, "highest_NQR_line_MHz": 165}, "Br3": {"Vzz_1e21_V_per_m2": 36.4, "asymmetry": 0.46, "Vzz_axis": "towards a neighbouring Pd", "isotope": "79Br", "quadrupole_coupling_size_MHz": 272, "highest_NQR_line_MHz": 141}}}, "structure": {"cell": {"a": 9.326, "b": 9.983, "c": 9.86, "beta": 111.53}, "sites": [["Pb", "4e", 0, 0.068, 0.25], ["Pd", "4c", 0.25, 0.25, 0], ["Br", "4e", 0, 0.7627, 0.25], ["Br", "8f", 0.0744, 0.3233, 0.1199], ["Br", "8f", 0.2177, 0.0131, 0.06]], "relaxed_in": "r²SCAN+rVV10", "starting_structure": "a calculated one from the Alexandria database"}, "ground_state": {"method": "r²SCAN+rVV10", "program": "dft", "energy_above_hull_meV_per_atom": 36, "magnetic_order": "antiferromagnetic", "kind_of_order_is_decided_in_this_method": false}, "notes_on_the_results": {"notes": ["In 10²¹ V/m², Vzz comes out as −5.49 (asymmetry 0.45) at Pd. That isn't given as a value, since it's what is left of large parts that cancel, on which our codes have disagreed.", "By Löwdin's projections, Br1's p orbital along the axis of Vzz holds 1.52 electrons, and the two across it 1.90 each on average; Br2's p orbital along the axis of Vzz holds 1.53 electrons, and the two across it 1.89 each on average; Br3's p orbital along the axis of Vzz holds 1.57 electrons, and the two across it 1.85 each on average. These counts move charge from anions to cations, so they compare only between sites with like neighbours, and to about 0.03 electron. In our tests such counts followed large changes of a gradient, but not always those of about 10%.", "The remaining notes are on the crystal's structure and ground state.", "The magnetic order is undecided, since the lowest states are too close to rank with confidence."]}, "run_times": {"this_property": ["r²SCAN+rVV10 single point with electric field gradients, 2 runs (28 atoms, spin-polarised): 76 s (72 k-points) and 2.2 min (128 k-points) on 16 vCPUs (Intel Xeon).", "r²SCAN+rVV10 single point (28 atoms, 120 k-points, spin-polarised): 2.1 min on 16 vCPUs (Intel Xeon).", "Together these used 90 vCPU-minutes."]}}